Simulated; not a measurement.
{"formula": "Rh7PtGa4", "space_group": "P-1", "property": "Bader charges", "method": {"name": "r²SCAN, with Bader's analysis of the density", "program": "our DFT code", "known_error": "In our tests on over 100 crystals, our DFT code's and VASP's mean charges of an element differed by 0.01 e in the median, and by about 0.3 e at most, in perchlorates, where our DFT code's match a calculation with all the electrons."}, "notes": ["Sites are numbered by element in the order of the structure's list, and are given only where an element's atoms differ by 0.05 e or more.", "A Bader charge is not an oxidation state: in a salt it's usually smaller, and in an alloy it also counts how the atoms share the space.", "Our own script averages the atoms' charges, and gives any maximum of the density on a bond between two like atoms of a non-metal or metalloid to those atoms.", "Electrons between the atoms, as in an electride, count as an atom's unless the density has a maximum there.", "The values leave out spin–orbit coupling."], "structure": {"cell": {"a": 4.752, "b": 5.346, "c": 7.158, "alpha": 72.12, "beta": 76.55, "gamma": 89.39}, "sites": [["Rh", "1a", 0, 0, 0], ["Rh", "2i", 0.2026, 0.3764, 0.3641], ["Rh", "2i", 0.287, 0.9107, 0.6636], ["Rh", "2i", 0.4924, 0.7431, 0.0018], ["Pt", "1c", 0, 0.5, 0], ["Ga", "2i", 0.2166, 0.8954, 0.3173], ["Ga", "2i", 0.2907, 0.4034, 0.6859]], "relaxed_in": "r²SCAN", "starting_structure": "a calculated one from the Alexandria database"}, "values": {"mean_charges_e": {"Rh": -0.3, "Pt": -0.51, "Ga": 0.65}, "charges_of_unlike_sites_e": {"Rh1": -0.21, "Rh2": -0.43, "Rh3": -0.34, "Rh4": -0.17}, "mean_basin_volumes_Å3": {"Rh": 15.3, "Pt": 16.6, "Ga": 11.1}}, "ground_state": {"method": "r²SCAN", "program": "our DFT code", "energy_above_hull_meV_per_atom": 88, "magnetic_order": "none"}, "run_times": {"this_property": ["Our DFT code, r²SCAN single point with Bader charges (12 atoms, 630 k-points): 57 s on 16 vCPUs (Intel Xeon)."]}}